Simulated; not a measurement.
{"formula": "Bi2O3", "space_group": "P-42_1c", "property": "point defect", "of": {"defect": "S on O's site", "site": ["O", "8e", 0.1794, 0.2111, 0.5467]}, "method": {"name": "r²SCAN supercell at one k-point, searched from several starting structures in PBEsol, corrected for its size, and set against HSE06's band edges", "program": "VASP 6.6.1, with our DFT code for the band edges and the permittivity, and pydefect 0.10.1 for the correction", "known_error": "This sort of defect wasn't checked systematically, but donors' levels deeper than 0.1 eV were 0.4 eV from measured ones on average, and anion vacancies' 0.6 eV; formation energies were 0.5 eV off for Schottky and Frenkel pairs, nearly all in halides, and a like calculation of neutral oxygen vacancies was 0.8 eV off."}, "notes": ["The band edges are HSE06's, by our DFT code, 2.7 eV apart. Aligned by the mean electrostatic potential, HSE06's valence-band top lies 0.48 eV below r²SCAN's, and its conduction-band bottom 0.14 eV above r²SCAN's, whose gap is 2.05 eV with the supercell's settings. These values leave out spin–orbit coupling, which narrows the ground state's gap by 0.17 eV. Unless it is said below, a deep level stays put while those edges move, so its depth changes by that edge's shift.", "The remaining notes are on the crystal's structure and ground state.", "A real form can lie above another if it is made at high pressure or temperature. DFT can also misrank two forms, as r²SCAN puts rutile above anatase, and hcp Co above bcc.", "With spin–orbit coupling a gap in r²SCAN is usually too narrow, so it needn't be nearer the real one than the gap without."], "caution": "Some of these results are doubtful; see the notes after them.", "structure": {"cell": {"a": 7.851, "c": 5.637}, "sites": [["Bi", "8e", 0.0271, 0.2586, 0.243], ["O", "4d", 0, 0.5, 0.4018], ["O", "8e", 0.1794, 0.2111, 0.5467]], "relaxed_in": "r²SCAN", "starting_structure": "a measured one from the Crystallography Open Database"}, "values": {"stable_charges": null, "transition_levels": null, "formation_energy_with_fermi_level_at_valence_band_top_eV": null, "formation_energy_with_fermi_level_in_mid_gap_eV": null}, "ground_state": {"method": "r²SCAN", "program": "our DFT code", "energy_above_hull_meV_per_atom": 8, "magnetic_order": "none"}, "notes_on_the_results": {"notes": ["Charges from +4 to −2 were calculated, in a supercell of 60 atoms whose images lie 9.7 Å apart. There, at one mean-value k-point, away from Γ, VASP relaxed 24 defect structures with PBEsol, and then, with r²SCAN, the best at each charge that the defect held. A relaxation stops, often at its first step in the second functional, once it is predicted to gain under 4 meV more in the first or 8 meV in the second, and that gain is counted. One that runs out of steps may have up to 50 meV left. The size correction (after Kumagai and Oba) uses a static permittivity of 19 to 42 by axis. Of two sites it is on the one that is lowest at a charge of 0, by 0.77 eV in PBEsol. Its other charges were started only there, and on another site its levels may differ.", "The defect's levels aren't settled, since at a charge of +4 the whole cell rearranged. Started from the same rearrangement, the perfect supercell gains nothing that matters in PBEsol, so the rearrangement is the defect's own, and reaches too far for this cell.", "The study goes on without counting those runs of the defect, so none of the numbers below is settled. As the Fermi level rises through the gap, the defect's charge goes from +4 to +3, then +2, then 0. (+4/+3) lies 1.03 eV above the valence-band top and 1.64 eV below the conduction-band bottom. (+3/+2) lies 1.16 eV above the valence-band top and 1.52 eV below the conduction-band bottom. (+2/0) lies 1.61 eV above the valence-band top and 1.07 eV below the conduction-band bottom. It takes more than one electron at once (negative U), and there the charge +1 lies 0.57 eV higher.", "At a charge of 0, it has 3 Bi at 2.59 to 2.82 Å and 2 O at 3.01 to 3.09 Å, where O had 3 Bi at 2.12 to 2.38 Å and 2 O at 2.79 to 3.12 Å, and lies 0.5 Å off the site. At a charge of +2, it has 1 O at 1.69 Å, where O had 3 Bi at 2.12 to 2.38 Å (of which 3 Bi are now 2.82 to 3.11 Å away), and lies 1.4 Å off the site. At a charge of +3, with one unpaired electron and 73% of the atoms' spin on one S and one O, it has 1 O at 1.60 Å, where O had 3 Bi at 2.12 to 2.38 Å (of which 3 Bi are now 2.88 to 3.10 Å away), and lies 1.4 Å off the site. At a charge of +4, it has 2 O at 1.56 to 1.67 Å, where O had 3 Bi at 2.12 to 2.38 Å (of which 3 Bi are now 2.81 to 3.50 Å away), and lies 1.5 Å off the site, and one Bi atom has moved 1.3 Å away from the defect's site.", "Formation energy, not settled: 0.79 eV with the Fermi level in mid-gap (−4.08 eV at the valence-band top and 1.32 eV at the conduction-band bottom), under the conditions of growth that favour the defect most, with chemical potentials, counted from the elements at 0 K, of −1.28 eV for S and −2.13 eV for O, in equilibrium with elemental Bi and solid Bi₁₄O₂₀(SO₄) from the Materials Project. Where the energy is below zero, the defect would form until it had moved the Fermi level.", "At a charge of +3 the defect can capture an electron from the conduction-band bottom, which frees 1.52 eV. Its luminescence isn't settled, since its levels aren't, so these numbers are only for information. The atoms then move, by 7.1 amu^½ Å in mass-weighted distance, and give 0.77 eV to phonons, so the emission peaks at 0.75 eV. Of that relaxation, 0.22 eV is the correction for the cell's size, mostly for the ions' polarisation beyond it. The motion and its forces are only those within the cell. By the forces that set off that motion, the phonons' mean energy is 49 meV, and so the Huang–Rhys factor is 16. That makes the band 0.45 eV wide at half its height in the cold, and 0.53 eV at 300 K. The two states' parabolas cross 0.18 eV up, which is the classical barrier to capture without light. Any error in HSE06's gap passes into these energies.", "At a charge of +4 at least one starting structure didn't settle, or rearranged the whole cell, and is left out.", "These further numbers aren't settled. Another state at a charge of +4 isn't counted, since the whole cell rearranged. If it is counted, then by r²SCAN's own states, at +4, +3, +2, +1 and 0, (+4/+2) lies 1.32 eV above the valence-band top.", "No charge more positive than +4 was calculated, though it may reach one, so a level may be missing, and the formation energy too high. An electron that might trap itself beside it wasn't sought. Only the nearest neighbours are listed, so longer bonds may be left out.", "The remaining notes are on the crystal's structure and ground state.", "The crystal lies 8 meV per atom above another structure of this formula, a measured one (COD 1526458) in space group P2_1/c.", "Without spin–orbit coupling, a wide gap in r²SCAN of an oxide of Bi is typically within about 10% of the measured edge of absorption."]}, "run_times": {"this_property": ["Our DFT code, r²SCAN single point (20 atoms, 24 k-points): 14 s on 4 vCPUs (AMD EPYC).", "Our DFT code, HSE06 single point (20 atoms, 36 k-points): 66 s on 16 vCPUs (AMD EPYC).", "Our DFT code, r²SCAN single point with band energies (20 atoms, 54 k-points, bands at 4 k-points): 16 s on 4 vCPUs (AMD EPYC).", "Our DFT code, r²SCAN DFPT Γ-point phonons, permittivity and Born charges with their ground state (20 atoms, 48 k-points, further k-points of its own for the field's response): 80 s on 16 vCPUs (AMD EPYC).", "pydefect, finite-size charge corrections, 33 runs: 2 to 6 s each on 4 vCPUs, summing to 88 s.", "Its runs, timed or not, include those on the perfect crystal, and any on an element, but not those behind its hull of competing phases."]}}